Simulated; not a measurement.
{"formula": "Sr2CrRuO6", "space_group": "C2/m", "property": "Bader charges", "method": {"name": "r²SCAN+U (U = 1 eV on Cr), with Bader's analysis of the density", "program": "our DFT code", "known_error": "In our tests on over 100 crystals, our DFT code's and VASP's mean charges of an element differed by 0.01 e in the median, and by about 0.3 e at most, in perchlorates, where our DFT code's match a calculation with all the electrons."}, "notes": ["A Bader charge is not an oxidation state: in a salt it's usually smaller, and in an alloy it also counts how the atoms share the space.", "Our own script averages the atoms' charges, and gives any maximum of the density on a bond between two like atoms of a non-metal or metalloid to those atoms.", "The remaining notes are on the crystal's structure and ground state.", "r²SCAN+U can choose the wrong magnetic order, or give one to a crystal that really has none."], "caution": "The crystal's structure or ground state is in some doubt; see the notes after the results.", "structure": {"cell": {"a": 9.524, "b": 5.493, "c": 5.521, "beta": 125.42}, "sites": [["Sr", "4i", 0.2501, 0, 0.7492], ["Cr", "2a", 0, 0, 0], ["Ru", "2d", 0, 0.5, 0.5], ["O", "4i", 0.2508, 0, 0.2142], ["O", "8j", 0.0188, 0.2507, 0.2698]], "relaxed_in": "r²SCAN+U (U = 1 eV on Cr)", "starting_structure": "a calculated one from the Alexandria database"}, "values": {"mean_charges_e": {"Sr": 1.63, "Cr": 1.94, "Ru": 2.09, "O": -1.21}, "mean_basin_volumes_Å3": {"Sr": 15.2, "Cr": 7.2, "Ru": 9.5, "O": 11.8}}, "ground_state": {"method": "r²SCAN+U", "program": "our DFT code", "energy_above_hull_meV_per_atom": 0, "magnetic_order": "ferrimagnetic"}, "notes_on_the_results": {"notes": ["The remaining notes are on the crystal's structure and ground state.", "The crystal has moments on Ru, which has no U, and in our tests on such compounds the gap in r²SCAN+U was typically a third of HSE06's.", "The ground state leaves out spin–orbit coupling, which is strong on Ru, and can change or remove the moments, and with them the order and any gap."]}, "run_times": {"this_property": ["Our DFT code, r²SCAN+U single point with Bader charges (10 atoms, 300 k-points, spin-polarised): 9 s on 16 vCPUs (AMD EPYC)."]}}